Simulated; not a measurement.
{"formula": "FeSi2", "space_group": "Cmce", "property": "Mössbauer parameters", "of": {"nucleus": "57Fe"}, "method": {"name": "r²SCAN", "program": "dft", "known_error": "In our tests its isomer shifts missed 37 measured ones by 0.07 mm/s on average, and its splittings were typically a quarter off, but far more in FeSi, FeP and FeSe and where d orbitals are nearly degenerate."}, "notes": ["The parameters are for atoms at rest. The splitting has the sign of eQVzz, for the excited nucleus's tabulated quadrupole moment Q of +160 mb (Stone, IAEA, INDC(NDS)-0833, 2021). A site's number counts its element's sites in the structure's order.", "The isomer shift is against α-iron, at room temperature, from the density at the nucleus by a straight line that is fitted to measured shifts.", "Where the asymmetry is near 1, the signs and Vzz's axis say little.", "The remaining notes are on the crystal's structure and ground state.", "In an intermetallic compound, boride, carbide or silicide of a transition metal, the gap in r²SCAN can be too wide as well as too narrow."], "structure": {"cell": {"a": 9.814, "b": 7.704, "c": 7.755}, "sites": [["Fe", "8d", 0.2168, 0, 0], ["Fe", "8f", 0, 0.1932, 0.1878], ["Si", "16g", 0.1267, 0.0444, 0.727], ["Si", "16g", 0.1282, 0.2265, 0.4506]], "relaxed_in": "r²SCAN", "starting_structure": "a measured one from the Crystallography Open Database"}, "values": {"sites": {"Fe1": {"isomer_shift_mm_per_s": 0.0, "quadrupole_splitting_mm_per_s": 0.55, "Vzz_1e21_V_per_m2": 2.98, "asymmetry": 0.84, "Vzz_axis": "along a"}, "Fe2": {"isomer_shift_mm_per_s": 0.02, "quadrupole_splitting_mm_per_s": -0.21, "Vzz_1e21_V_per_m2": -1.15, "asymmetry": 0.71, "Vzz_axis": "along a"}}, "mean_isomer_shift_mm_per_s": 0.01}, "ground_state": {"method": "r²SCAN", "program": "dft", "energy_above_hull_meV_per_atom": 0, "magnetic_order": "none"}, "notes_on_the_results": {"notes": ["By Löwdin's projections, Fe1's d orbitals hold 7.20 electrons, and dxy + dx²−y² − (dxz + dyz)/2 − dz² is +0.04, with z along the axis of Vzz; Fe2's d orbitals hold 7.19 electrons, and dxy + dx²−y² − (dxz + dyz)/2 − dz² is −0.11, with z along the axis of Vzz. These counts move charge from anions to cations, so they compare only between sites with like neighbours, and to about 0.03 electron. A positive imbalance makes Vzz more positive, but uneven p orbitals, which aren't counted, often outweigh it."]}, "run_times": {"this_property": ["r²SCAN single point with electric field gradients (24 atoms, 128 k-points): 18 s on 4 vCPUs (AMD EPYC).", "r²SCAN single point (24 atoms, 128 k-points): 31 s on 4 vCPUs (AMD EPYC).", "Together these used 3.3 vCPU-minutes."]}}